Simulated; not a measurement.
{"formula": "Yb3Pd", "space_group": "Pnma", "property": "dilute substitutional solute", "of": {"solute": "Sn"}, "method": {"name": "r²SCAN supercell, relaxed in a fixed cell and corrected for its strain", "program": "dft", "known_error": "In pure non-magnetic metals, plain r²SCAN missed 22 measured heats of solution by 0.13 eV on average and up to 0.5, 32 changes of volume by 0.6 Å³ and up to 3.8, with transition metals' the worst, and 18 bindings with a vacancy by 0.07 eV and up to 0.2, and all three heats at saturation were 0.3 to 0.7 eV too high; no compound was checked."}, "notes": ["One atom of Sn took the place of one of Pd or Yb in a supercell of 48 atoms that repeats every 9.8 Å, and the atoms were relaxed in the fixed cell. Each of three unlike sites was calculated.", "An element's sites are numbered in the order in which the structure lists them.", "The values leave out spin–orbit coupling.", "The remaining notes are on the crystal's structure and ground state.", "r²SCAN binds trivalent Yb too weakly, by about 0.6 eV for each Yb atom beyond its usual error, and divalent YbCl₂ by 0.4, in our tests against measurement. It also puts Yb's filled 4f levels too high, which narrows the gap of a compound of divalent Yb or closes it."], "caution": "The crystal's structure or ground state is in some doubt; see the notes after the results.", "structure": {"cell": {"a": 7.525, "b": 9.383, "c": 6.346}, "sites": [["Yb", "4c", 0.0349, 0.25, 0.1334], ["Yb", "8d", 0.1757, 0.0616, 0.6583], ["Pd", "4c", 0.3799, 0.25, 0.9462]], "relaxed_in": "r²SCAN", "starting_structure": "a calculated one from the Materials Project"}, "values": {"replaces": "Pd", "heat_of_solution_from_its_element_eV": -1.32, "chemical_potential_of_the_replaced_atom_for_that_heat_from_its_element_eV": -2.06, "heat_of_solution_at_saturation_eV": 0.9, "change_of_volume_Å3_per_solute_atom": 16.2}, "ground_state": {"method": "r²SCAN", "program": "dft", "energy_above_hull_meV_per_atom": 0, "magnetic_order": "none"}, "notes_on_the_results": {"notes": ["Its heat of solution on Pd is −1.32 eV, counted from grey Sn (space group Fd-3m), so dissolving it gives off heat. That is for the growth of the host that favours the solute most, with a chemical potential, counted from the element at 0 K, of −2.06 eV for Pd, in equilibrium with elemental Yb. The heat would be −0.70 eV on Yb2 and −0.56 eV on Yb1, in the growth that favours each. So those differences needn't be site preferences. The Sn prefers the site of Pd to that of Yb2 by 0.67 eV where the host is grown poorest in Pd, and the site of Pd to that of Yb2 by 0.48 eV where it is poorest in Yb. At saturation the heat on Pd is 0.90 eV, with chemical potentials, counted from the elements at 0 K, of −2.22 eV for Sn and −2.06 eV for Pd, in equilibrium with solid Yb₃Sn (structure by analogy). That heat depends on how stable solid Yb₃Sn really is, for which only a predicted structure was used. The higher the heat at saturation, the less dissolves. r²SCAN puts grey tin about 0.1 eV too low beside the metal, which raises a heat that is counted from it.", "With the Sn on Pd, relaxing moves the nearest atoms: 8 Yb by up to 0.22 Å outwards. The Sn ends 0.13 Å off the site, and as nearest neighbours has 8 Yb at 3.04 to 3.27 Å. By the cell's stress and the host's bulk modulus, each atom of Sn would swell the crystal by 16.2 Å³, or 58% of a mean atom's volume. For the fixed cell's strain, 0.02 eV has been taken off its energy there. This state has no moments, and no run started with one on the solute.", "On Yb2 the Sn would change the volume by −13.9 Å³, and has 3 Pd at 2.95 to 3.54 Å and 8 Yb at 3.34 to 3.53 Å. On Yb1 it would change the volume by −14.4 Å³, and has 2 Pd at 2.89 Å and 2 Yb at 3.37 Å.", "No site between the atoms was calculated. Each cell was relaxed again after the Sn had been pushed 0.3 Å off its place, so that no symmetry could hold it. That gained no more than 0.02 eV. A lower form may still have been missed. Zero-point motion and the entropy of vibrations are left out.", "The remaining notes are on the crystal's structure and ground state.", "Spin–orbit coupling takes the ground state's density of states at the Fermi level from 0.89 to 5.93 per eV per atom. So large a change may come from a sharp peak, and is then unreliable."]}, "run_times": {"this_property": ["Choice of a supercell: 2 s on 16 vCPUs (AMD EPYC).", "r²SCAN single point, 9 runs: from 3.6 min (16 atoms, 360 k-points) to 22 min (48 atoms, 18 k-points, spin-polarised) on 16 vCPUs (Intel Xeon), summing to 89 min.", "r²SCAN relaxation in a fixed cell, 9 runs (48 atoms, 18 k-points): from 2.0 min (4 steps) to 5.0 min (5 steps) on 16 vCPUs (Intel Xeon), summing to 35 min.", "Together these used 33 vCPU-hours.", "Its runs, timed or not, include those on the perfect crystal, but not any shared ones behind its elements' energies and its competing phases."]}}